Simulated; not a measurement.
{"material": "amorphous Hf₀.₆Ga₀.₄O₁.₃₁N₀.₃₃ on SiGe₃", "family": "amorphous insulators on silicon, germanium and other cubic channels", "design": {"channel": "SiGe3", "host": "Hf", "guest": "Ga", "share": 0.4, "nitrogen": 0.2}, "what": "one periodic stack of amorphous Hf₀.₆Ga₀.₄O₁.₃₁N₀.₃₃ and SiGe₃(001), with two interfaces", "formula": "Ga20Hf30Ge64N20O76Si24", "method": "A stack is periodic, with two abrupt interfaces on SiGe₃(001), and has no native oxide, interlayer, hydrogen or fixed charge. The insulator has just enough extra anions to take the electrons of the faces' cut bonds. The channel is an unstrained, ordered cell of eight atoms, and not a random alloy. The insulator was melted and quenched between the faces by the learned potential PET-MAD, with every mass set to 25 u, under restraints that keep the channel whole, its back bonds free of anions, the anions apart and the film unpolarised. Then r²SCAN relaxed it for up to about eight steps at one k-point, with the channel's inner planes held, and lined up the two sides by the potentials at their atoms. The insulator's edges are medians over 6 cells of the glass alone, which PET-MAD quenched and r²SCAN relaxed. They are from PBE0 with 1/ε∞ of exact exchange, in one snapshot of PET-MAD's zero-point and 300 K vibrations. The channel's edges are HSE06's at r²SCAN's lattice, with the valence edge raised as spin–orbit coupling raises r²SCAN's. The code is our DFT code, but for the channel's lattice and spin–orbit shift and the glass's ε∞, which are VASP's.", "check_against_measurements": {"summary": "This method failed its check, against internal photoemission from one group on 12 channels and photoemission from seven groups on silicon. Between channels, a change in the insulator's conduction edge over the channel's valence edge was 0.68 eV off (root mean square), where 0.5 was allowed and predicting no change gives 0.70. A change of insulator was 0.69 eV off for electrons, against 0.64, and 0.87 for holes, against 0.92. Without silica, both were about twice as far off as predicting no change. Against internal photoemission, the conduction edges of insulators other than silica lay 0.5 eV too low on silicon, on average, and 0.5 eV too high on germanium. Barriers for holes were 0.7 eV too high on average, and Al₂O₃'s and HfO₂'s on silicon 0.9 to 2.3 eV too high. Nine of the alloy channels weren't compared, SiGe among them. The channel's gap, which the barrier for electrons subtracts, is unchecked, as are the density, the permittivity and the bonds.", "properties": {}}, "caveats": ["The potential feels no long-range field, and it sets where the ions near the interface end up, and so the interface's dipole. Melting eight pairs again in r²SCAN moved their mean barriers by up to 0.7 eV, and the standard errors leave that out.", "A stack has a gap if r²SCAN gives it over 0.3 eV at its one k-point. The others are averaged in, and the mean is unsound if they are the majority.", "By our own rule, a cell is partly crystallised if its cations' strongest Bragg peak is over half a perfect crystal's. Glassy ones have 0.15 to 0.4 of it, and some lie between.", "The hybrid's gaps of these glasses can miss those of real films by about 2 eV either way. Silica's is 9.9 eV against a measured 8.9 (Afanas'ev and Stesmans, 2000)."], "this_stack": {"electron_barrier_ev": 1.615, "hole_barrier_ev": 2.33, "r2scan_gap_at_one_k_point_ev": 0.062}, "mean_of_all_stacks": {"electron_barrier_ev": 1.472, "hole_barrier_ev": 2.472, "percent_with_a_gap": 80.0}, "partly_crystallised": false, "strongest_bragg_peak_of_the_cations": 0.27, "mean_atom_of_the_channel_faces": {"bonds_to_insulator_anions": 1.938, "bonds_to_insulator_cations": 0.062, "bonds_along_the_face": 0.0, "share_with_under_four_bonds": 0.0}, "largest_force_left_ev_angstrom": 0.276, "quench_ps": 14.1, "structure_from_learned_potential": {"lattice_angstrom": [[11.229, 0.0, 0.0], [0.0, 11.229, 0.0], [0.0, 0.0, 31.132]], "sites_fractional": [["Ge", 0.0165, 0.0301, 0.4506], ["Ge", 0.2241, 0.2462, 0.4435], ["Ge", 0.0189, 0.5191, 0.4538], ["Ge", 0.2402, 0.7284, 0.4536], ["Ge", 0.5275, 0.0106, 0.4624], ["Ge", 0.7298, 0.239, 0.4485], ["Ge", 0.5091, 0.5356, 0.4592], ["Ge", 0.7319, 0.7415, 0.446], ["Ge", 0.3785, 0.1187, 0.4119], ["Ge", 0.373, 0.6222, 0.4045], ["Ge", 0.8723, 0.1271, 0.4038], ["Ge", 0.8707, 0.6177, 0.4066], ["Si", 0.1194, 0.3877, 0.4011], ["Si", 0.1279, 0.8754, 0.41], ["Si", 0.6163, 0.3884, 0.4102], ["Si", 0.6239, 0.8855, 0.4052], ["Si", 0.2511, 0.9973, 0.3642], ["Si", 0.2514, 0.5005, 0.3595], ["Si", 0.7484, 0.0006, 0.3606], ["Si", 0.7464, 0.4953, 0.3623], ["Ge", 0.9993, 0.2549, 0.3598], ["Ge", 0.9998, 0.7522, 0.3638], ["Ge", 0.4995, 0.2522, 0.3646], ["Ge", 0.4991, 0.7547, 0.362], ["Ge", 0.1264, 0.1236, 0.3156], ["Ge", 0.3736, 0.3764, 0.3156], ["Ge", 0.1264, 0.6236, 0.3156], ["Ge", 0.3736, 0.8764, 0.3156], ["Ge", 0.6264, 0.1236, 0.3156], ["Ge", 0.8736, 0.3764, 0.3156], ["Ge", 0.6264, 0.6236, 0.3156], ["Ge", 0.8736, 0.8764, 0.3156], ["Ge", 0.0014, 0.9986, 0.2695], ["Ge", 0.2486, 0.2514, 0.2695], ["Ge", 0.0014, 0.4986, 0.2695], ["Ge", 0.2486, 0.7514, 0.2695], ["Ge", 0.5014, 0.9986, 0.2695], ["Ge", 0.7486, 0.2514, 0.2695], ["Ge", 0.5014, 0.4986, 0.2695], ["Ge", 0.7486, 0.7514, 0.2695], ["Ge", 0.3736, 0.1236, 0.2244], ["Ge", 0.3736, 0.6236, 0.2244], ["Ge", 0.8736, 0.1236, 0.2244], ["Ge", 0.8736, 0.6236, 0.2244], ["Si", 0.1264, 0.3764, 0.2244], ["Si", 0.1264, 0.8764, 0.2244], ["Si", 0.6264, 0.3764, 0.2244], ["Si", 0.6264, 0.8764, 0.2244], ["Si", 0.2486, 0.9986, 0.1803], ["Si", 0.2486, 0.4986, 0.1803], ["Si", 0.7486, 0.9986, 0.1803], ["Si", 0.7486, 0.4986, 0.1803], ["Ge", 0.0014, 0.2514, 0.1803], ["Ge", 0.0014, 0.7514, 0.1803], ["Ge", 0.5014, 0.2514, 0.1803], ["Ge", 0.5014, 0.7514, 0.1803], ["Ge", 0.1264, 0.1236, 0.1353], ["Ge", 0.3736, 0.3764, 0.1353], ["Ge", 0.1264, 0.6236, 0.1353], ["Ge", 0.3736, 0.8764, 0.1353], ["Ge", 0.6264, 0.1236, 0.1353], ["Ge", 0.8736, 0.3764, 0.1353], ["Ge", 0.6264, 0.6236, 0.1353], ["Ge", 0.8736, 0.8764, 0.1353], ["Ge", 0.0043, 0.9973, 0.0883], ["Ge", 0.2475, 0.2493, 0.0894], ["Ge", 0.0004, 0.4999, 0.086], ["Ge", 0.2503, 0.7457, 0.0885], ["Ge", 0.5042, 0.0002, 0.0881], ["Ge", 0.7529, 0.2434, 0.088], ["Ge", 0.5116, 0.4894, 0.0905], ["Ge", 0.7558, 0.744, 0.088], ["Ge", 0.3667, 0.1207, 0.0438], ["Ge", 0.3846, 0.6111, 0.0486], ["Ge", 0.8816, 0.1199, 0.0422], ["Ge", 0.8652, 0.6131, 0.0362], ["Si", 0.1293, 0.3718, 0.0438], ["Si", 0.1235, 0.8702, 0.0431], ["Si", 0.6273, 0.3649, 0.0428], ["Si", 0.6377, 0.8751, 0.0459], ["Si", 0.2836, 0.9564, 0.0038], ["Si", 0.2744, 0.4792, 0.0046], ["Si", 0.7732, 0.9777, 0.9995], ["Si", 0.7645, 0.4489, 0.9931], ["Ge", 1.0, 0.2564, 0.9942], ["Ge", 0.9799, 0.7694, 0.995], ["Ge", 0.471, 0.2666, 0.9987], ["Ge", 0.5002, 0.753, 0.0071], ["O", 0.6333, 0.1288, 0.4765], ["Hf", 0.7735, 0.1681, 0.63], ["Ga", 0.3124, 0.6251, 0.7556], ["O", 0.3527, 0.7291, 0.904], ["Ga", 0.5739, 0.9631, 0.5754], ["O", 0.7992, 0.7977, 0.5701], ["N", 0.2198, 0.4944, 0.7714], ["O", 0.4776, 0.1926, 0.766], ["O", 0.9247, 0.1963, 0.6741], ["O", 0.9545, 0.0292, 0.5043], ["O", 0.1471, 0.3867, 0.6602], ["O", 0.0525, 0.2486, 0.8412], ["O", 0.7571, 0.8235, 0.7942], ["Hf", 0.8505, 0.6673, 0.7946], ["Hf", 0.063, 0.507, 0.74], ["N", 0.602, 0.8751, 0.6293], ["Hf", 0.6543, 0.8014, 0.8504], ["O", 0.1239, 0.1394, 0.4658], ["Hf", 0.8962, 0.3338, 0.5463], ["O", 0.3184, 0.892, 0.6766], ["O", 0.0648, 0.8924, 0.657], ["O", 0.7932, 0.9206, 0.8733], ["Hf", 0.0657, 0.5024, 0.6214], ["O", 0.3046, 0.2944, 0.8376], ["O", 0.7029, 0.3089, 0.5825], ["O", 0.1568, 0.1461, 0.618], ["O", 0.7079, 0.0408, 0.9598], ["N", 0.7577, 0.5259, 0.7364], ["Ga", 0.5049, 0.7598, 0.9292], ["O", 0.1274, 0.1371, 0.7061], ["Ga", 0.7503, 0.3651, 0.8983], ["N", 0.6305, 0.8945, 0.7187], ["O", 0.2492, 0.766, 0.783], ["N", 0.326, 0.9722, 0.8517], ["N", 0.807, 0.731, 0.6553], ["O", 0.3901, 0.6095, 0.8225], ["O", 0.2931, 0.1669, 0.901], ["Hf", 0.3407, 0.1764, 0.6011], ["Hf", 0.82, 0.3485, 0.7212], ["Hf", 0.1861, 0.6671, 0.9185], ["O", 0.59, 0.6666, 0.8902], ["Ga", 0.0892, 0.2388, 0.6621], ["O", 0.884, 0.3716, 0.9907], ["Hf", 0.3321, 0.8959, 0.5504], ["O", 0.9538, 0.4949, 0.6815], ["O", 0.036, 0.7491, 0.9418], ["Hf", 0.9832, 0.0221, 0.6971], ["O", 0.1103, 0.9297, 0.7351], ["O", 0.0548, 0.6794, 0.6271], ["N", 0.99, 0.4396, 0.5022], ["O", 0.703, 0.4518, 0.9462], ["O", 0.6528, 0.0645, 0.8003], ["Ga", 0.4549, 0.578, 0.6729], ["Hf", 0.0653, 0.0923, 0.5619], ["Hf", 0.6519, 0.7225, 0.6013], ["O", 0.0625, 0.0151, 0.8586], ["N", 0.8994, 0.4022, 0.8754], ["O", 0.8938, 0.682, 0.8605], ["O", 0.2633, 0.3383, 0.4881], ["O", 0.1274, 0.627, 0.4717], ["O", 0.0619, 0.2609, 0.5429], ["Hf", 0.3289, 0.7923, 0.8406], ["Hf", 0.5459, 0.5326, 0.8461], ["O", 0.1541, 0.7871, 0.8683], ["O", 0.6058, 0.5859, 0.6399], ["O", 0.4992, 0.2111, 0.9461], ["Hf", 0.5122, 0.24, 0.7015], ["Ga", 0.8771, 0.8912, 0.5275], ["O", 0.9917, 0.8037, 0.8019], ["O", 0.6135, 0.3641, 0.8643], ["O", 0.9599, 0.6717, 0.7388], ["N", 0.3256, 0.7696, 0.5011], ["Hf", 0.2674, 0.4678, 0.8351], ["O", 0.6674, 0.2604, 0.7351], ["O", 0.4248, 0.0075, 0.6004], ["O", 0.4786, 0.2185, 0.5417], ["O", 0.1776, 0.6736, 0.7114], ["N", 0.5134, 0.9352, 0.516], ["O", 0.2918, 0.9625, 0.9527], ["O", 0.8671, 0.878, 0.9824], ["Hf", 0.3585, 0.6066, 0.5672], ["Hf", 0.4309, 0.2813, 0.8888], ["Hf", 0.4031, 0.0194, 0.9064], ["O", 0.973, 0.5194, 0.8019], ["Hf", 0.4911, 0.9714, 0.6736], ["O", 0.1824, 0.52, 0.5688], ["O", 0.9242, 0.4461, 0.5933], ["Ga", 0.519, 0.8028, 0.7522], ["O", 0.7358, 0.3266, 0.661], ["Hf", 0.6252, 0.2553, 0.8007], ["O", 0.6137, 0.1079, 0.6686], ["Hf", 0.4561, 0.0351, 0.805], ["N", 0.1451, 0.5348, 0.8777], ["O", 0.2693, 0.0912, 0.7859], ["O", 0.5519, 0.4296, 0.7903], ["N", 0.6088, 0.6645, 0.4744], ["N", 0.4969, 0.7343, 0.5664], ["Ga", 0.3992, 0.3577, 0.5292], ["O", 0.4273, 0.9566, 0.7423], ["O", 0.2156, 0.5718, 0.9716], ["O", 0.6873, 0.0792, 0.5744], ["N", 0.4689, 0.6498, 0.7306], ["O", 0.9047, 0.1729, 0.5857], ["Hf", 0.1969, 0.1293, 0.8452], ["O", 0.8454, 0.9807, 0.6499], ["Ga", 0.97, 0.2551, 0.8968], ["O", 0.373, 0.1203, 0.6833], ["O", 0.7921, 0.2003, 0.8949], ["O", 0.9882, 0.3462, 0.7495], ["Ga", 0.1474, 0.3989, 0.5274], ["O", 0.2813, 0.3102, 0.5684], ["Hf", 0.6882, 0.0512, 0.8965], ["O", 0.2523, 0.786, 0.5895], ["Ga", 0.0971, 0.7791, 0.7561], ["O", 0.7616, 0.2858, 0.5032], ["Ga", 0.5874, 0.5093, 0.7391], ["O", 0.3676, 0.3842, 0.9829], ["O", 0.798, 0.3039, 0.7919], ["Hf", 0.2128, 0.7665, 0.6532], ["N", 0.4298, 0.5113, 0.5094], ["O", 0.6838, 0.6274, 0.8197], ["Ga", 0.7286, 0.9633, 0.763], ["Ga", 0.9831, 0.5428, 0.8667], ["O", 0.4081, 0.4596, 0.8824], ["O", 0.8329, 0.8261, 0.4781], ["Hf", 0.9401, 0.8165, 0.6198], ["O", 0.4584, 0.4733, 0.5895], ["N", 0.5229, 0.1364, 0.8621], ["Ga", 0.7292, 0.8721, 0.672], ["N", 0.0494, 0.2062, 0.9445], ["N", 0.5058, 0.8418, 0.8119], ["Hf", 0.5873, 0.4027, 0.6249], ["Hf", 0.2596, 0.027, 0.7264], ["Ga", 0.6409, 0.2044, 0.538], ["O", 0.996, 0.9187, 0.5698], ["O", 0.3319, 0.6276, 0.6393], ["Ga", 0.9424, 0.347, 0.813], ["N", 0.5091, 0.4243, 0.692], ["O", 0.4736, 0.2638, 0.6318], ["O", 0.3816, 0.8603, 0.0193], ["N", 0.5551, 0.9073, 0.9015], ["Hf", 0.9908, 0.8579, 0.862], ["Ga", 0.5032, 0.7611, 0.5057], ["O", 0.8687, 0.0107, 0.7416], ["O", 0.2348, 0.0426, 0.548], ["Ga", 0.8406, 0.6129, 0.6938]]}, "structure_after_r2scan": {"lattice_angstrom": [[11.229, 0.0, 0.0], [0.0, 11.229, 0.0], [0.0, 0.0, 31.132]], "sites_fractional": [["Ge", 0.013, 0.0336, 0.4498], ["Ge", 0.2196, 0.2507, 0.444], ["Ge", 0.012, 0.5222, 0.451], ["Ge", 0.2394, 0.7295, 0.454], ["Ge", 0.5266, 0.0177, 0.4621], ["Ge", 0.7312, 0.235, 0.4481], ["Ge", 0.5095, 0.5409, 0.4597], ["Ge", 0.7287, 0.7453, 0.4452], ["Ge", 0.377, 0.1246, 0.413], ["Ge", 0.372, 0.625, 0.4037], ["Ge", 0.872, 0.129, 0.4019], ["Ge", 0.8675, 0.6234, 0.405], ["Si", 0.1179, 0.39, 0.4001], ["Si", 0.1279, 0.8782, 0.4105], ["Si", 0.6169, 0.3884, 0.411], ["Si", 0.619, 0.8873, 0.4045], ["Si", 0.252, 0.9992, 0.3648], ["Si", 0.2517, 0.5012, 0.3593], ["Si", 0.7473, 0.0, 0.3604], ["Si", 0.746, 0.4954, 0.3623], ["Ge", 0.0006, 0.2551, 0.3592], ["Ge", 0.0016, 0.7543, 0.3635], ["Ge", 0.4999, 0.2538, 0.3649], ["Ge", 0.5, 0.7543, 0.3614], ["Ge", 0.1264, 0.1236, 0.3156], ["Ge", 0.3736, 0.3764, 0.3156], ["Ge", 0.1264, 0.6236, 0.3156], ["Ge", 0.3736, 0.8764, 0.3156], ["Ge", 0.6264, 0.1236, 0.3156], ["Ge", 0.8736, 0.3764, 0.3156], ["Ge", 0.6264, 0.6236, 0.3156], ["Ge", 0.8736, 0.8764, 0.3156], ["Ge", 0.0014, 0.9986, 0.2695], ["Ge", 0.2486, 0.2514, 0.2695], ["Ge", 0.0014, 0.4986, 0.2695], ["Ge", 0.2486, 0.7514, 0.2695], ["Ge", 0.5014, 0.9986, 0.2695], ["Ge", 0.7486, 0.2514, 0.2695], ["Ge", 0.5014, 0.4986, 0.2695], ["Ge", 0.7486, 0.7514, 0.2695], ["Ge", 0.3736, 0.1236, 0.2244], ["Ge", 0.3736, 0.6236, 0.2244], ["Ge", 0.8736, 0.1236, 0.2244], ["Ge", 0.8736, 0.6236, 0.2244], ["Si", 0.1264, 0.3764, 0.2244], ["Si", 0.1264, 0.8764, 0.2244], ["Si", 0.6264, 0.3764, 0.2244], ["Si", 0.6264, 0.8764, 0.2244], ["Si", 0.2486, 0.9986, 0.1803], ["Si", 0.2486, 0.4986, 0.1803], ["Si", 0.7486, 0.9986, 0.1803], ["Si", 0.7486, 0.4986, 0.1803], ["Ge", 0.0014, 0.2514, 0.1803], ["Ge", 0.0014, 0.7514, 0.1803], ["Ge", 0.5014, 0.2514, 0.1803], ["Ge", 0.5014, 0.7514, 0.1803], ["Ge", 0.1264, 0.1236, 0.1353], ["Ge", 0.3736, 0.3764, 0.1353], ["Ge", 0.1264, 0.6236, 0.1353], ["Ge", 0.3736, 0.8764, 0.1353], ["Ge", 0.6264, 0.1236, 0.1353], ["Ge", 0.8736, 0.3764, 0.1353], ["Ge", 0.6264, 0.6236, 0.1353], ["Ge", 0.8736, 0.8764, 0.1353], ["Ge", 0.0043, 0.9975, 0.0893], ["Ge", 0.2474, 0.2505, 0.0894], ["Ge", 0.0015, 0.499, 0.0862], ["Ge", 0.2523, 0.7439, 0.0884], ["Ge", 0.5045, 0.9991, 0.0888], ["Ge", 0.7533, 0.2433, 0.0883], ["Ge", 0.5117, 0.4882, 0.0906], ["Ge", 0.7546, 0.7448, 0.0886], ["Ge", 0.3672, 0.1198, 0.0444], ["Ge", 0.3856, 0.6085, 0.0472], ["Ge", 0.8825, 0.1204, 0.0426], ["Ge", 0.8646, 0.6136, 0.0375], ["Si", 0.1312, 0.3734, 0.0424], ["Si", 0.1234, 0.8703, 0.0443], ["Si", 0.6272, 0.363, 0.0425], ["Si", 0.6379, 0.8762, 0.0461], ["Si", 0.2823, 0.9568, 0.0056], ["Si", 0.2807, 0.4743, 0.002], ["Si", 0.7749, 0.9781, 0.0008], ["Si", 0.7646, 0.4535, 0.9953], ["Ge", 0.9974, 0.259, 0.9952], ["Ge", 0.978, 0.7699, 0.9987], ["Ge", 0.4742, 0.2595, 0.9983], ["Ge", 0.5001, 0.7558, 0.0063], ["O", 0.6578, 0.1049, 0.4686], ["Hf", 0.7652, 0.1649, 0.633], ["Ga", 0.312, 0.638, 0.7585], ["O", 0.3509, 0.7423, 0.9045], ["Ga", 0.5573, 0.9869, 0.576], ["O", 0.7929, 0.7947, 0.5685], ["N", 0.2161, 0.507, 0.7721], ["O", 0.4711, 0.2066, 0.7673], ["O", 0.9172, 0.2051, 0.6751], ["O", 0.9457, 0.029, 0.5021], ["O", 0.1726, 0.3585, 0.6453], ["O", 0.0482, 0.2634, 0.8433], ["O", 0.7566, 0.8398, 0.795], ["Hf", 0.8475, 0.682, 0.7955], ["Hf", 0.0559, 0.519, 0.744], ["N", 0.5934, 0.8915, 0.6281], ["Hf", 0.652, 0.8179, 0.8504], ["O", 0.1088, 0.1529, 0.4645], ["Hf", 0.8895, 0.3477, 0.5487], ["O", 0.3126, 0.9044, 0.6759], ["O", 0.0527, 0.889, 0.6584], ["O", 0.7914, 0.9388, 0.8737], ["Hf", 0.0845, 0.5038, 0.6215], ["O", 0.3004, 0.3067, 0.8394], ["O", 0.7002, 0.3561, 0.5765], ["O", 0.1369, 0.1303, 0.6165], ["O", 0.7135, 0.0466, 0.9613], ["N", 0.7594, 0.5233, 0.7313], ["Ga", 0.5046, 0.7729, 0.9285], ["O", 0.1226, 0.1438, 0.7037], ["Ga", 0.7453, 0.3814, 0.9005], ["N", 0.627, 0.9003, 0.7192], ["O", 0.2452, 0.7807, 0.7843], ["N", 0.3252, 0.9883, 0.8535], ["N", 0.8028, 0.736, 0.6548], ["O", 0.3853, 0.6231, 0.8217], ["O", 0.2892, 0.1798, 0.903], ["Hf", 0.3215, 0.191, 0.6158], ["Hf", 0.8146, 0.3449, 0.723], ["Hf", 0.1849, 0.6756, 0.9199], ["O", 0.5896, 0.6805, 0.8888], ["Ga", 0.0746, 0.2382, 0.6585], ["O", 0.8807, 0.3721, 0.9887], ["Hf", 0.3184, 0.9072, 0.5482], ["O", 0.9839, 0.5096, 0.6808], ["O", 0.0355, 0.7391, 0.9468], ["Hf", 0.9792, 0.0265, 0.6971], ["O", 0.105, 0.9414, 0.7357], ["O", 0.0604, 0.6837, 0.6215], ["N", 0.978, 0.4494, 0.5004], ["O", 0.7, 0.4657, 0.9489], ["O", 0.6462, 0.0741, 0.7998], ["Ga", 0.4434, 0.5862, 0.6741], ["Hf", 0.0526, 0.0995, 0.5587], ["Hf", 0.6447, 0.734, 0.6013], ["O", 0.0583, 0.0287, 0.8564], ["N", 0.894, 0.4173, 0.8769], ["O", 0.8872, 0.6985, 0.8613], ["O", 0.2533, 0.3472, 0.4879], ["O", 0.127, 0.6244, 0.4689], ["O", 0.0586, 0.2743, 0.5456], ["Hf", 0.322, 0.8081, 0.8425], ["Hf", 0.543, 0.5472, 0.8451], ["O", 0.148, 0.803, 0.8714], ["O", 0.5909, 0.5976, 0.6387], ["O", 0.4989, 0.2006, 0.9448], ["Hf", 0.5103, 0.2526, 0.7032], ["Ga", 0.8692, 0.8928, 0.527], ["O", 0.9912, 0.8139, 0.8018], ["O", 0.6102, 0.3824, 0.8659], ["O", 0.9525, 0.6837, 0.7388], ["N", 0.3231, 0.7691, 0.5018], ["Hf", 0.2633, 0.4803, 0.836], ["O", 0.663, 0.2639, 0.7371], ["O", 0.402, 0.0318, 0.5966], ["O", 0.5064, 0.2539, 0.5102], ["O", 0.175, 0.6886, 0.7123], ["N", 0.5057, 0.9453, 0.5162], ["O", 0.2885, 0.9696, 0.9543], ["O", 0.8686, 0.879, 0.983], ["Hf", 0.3564, 0.6127, 0.5645], ["Hf", 0.4251, 0.2958, 0.8902], ["Hf", 0.3996, 0.0345, 0.9099], ["O", 0.964, 0.5325, 0.8038], ["Hf", 0.4882, 0.9786, 0.677], ["O", 0.1886, 0.5138, 0.5653], ["O", 0.9393, 0.457, 0.5949], ["Ga", 0.5155, 0.8122, 0.7541], ["O", 0.7259, 0.3252, 0.6603], ["Hf", 0.6184, 0.2658, 0.8037], ["O", 0.6067, 0.1141, 0.6709], ["Hf", 0.4524, 0.049, 0.8063], ["N", 0.1401, 0.5509, 0.8765], ["O", 0.2626, 0.1044, 0.787], ["O", 0.5524, 0.4419, 0.7901], ["N", 0.6033, 0.6729, 0.473], ["N", 0.4975, 0.734, 0.565], ["Ga", 0.3973, 0.3631, 0.5269], ["O", 0.4221, 0.9672, 0.743], ["O", 0.2265, 0.5646, 0.9674], ["O", 0.6612, 0.1127, 0.5775], ["N", 0.4653, 0.6609, 0.7307], ["O", 0.8881, 0.1859, 0.5849], ["Hf", 0.1935, 0.1427, 0.8467], ["O", 0.8354, 0.992, 0.6511], ["Ga", 0.9636, 0.2695, 0.8986], ["O", 0.3687, 0.133, 0.6853], ["O", 0.7867, 0.2168, 0.897], ["O", 0.9828, 0.3574, 0.7511], ["Ga", 0.1325, 0.4113, 0.5224], ["O", 0.3091, 0.274, 0.5645], ["Hf", 0.6866, 0.0648, 0.8989], ["O", 0.2558, 0.7946, 0.59], ["Ga", 0.0956, 0.7898, 0.7557], ["O", 0.7723, 0.2787, 0.5015], ["Ga", 0.5877, 0.5197, 0.7385], ["O", 0.3717, 0.3764, 0.9797], ["O", 0.7933, 0.3107, 0.7934], ["Hf", 0.2085, 0.7759, 0.6535], ["N", 0.4194, 0.5209, 0.507], ["O", 0.6787, 0.6423, 0.8165], ["Ga", 0.7247, 0.9761, 0.7628], ["Ga", 0.9767, 0.5589, 0.8688], ["O", 0.4043, 0.4742, 0.8816], ["O", 0.8335, 0.8235, 0.4771], ["Hf", 0.9383, 0.8112, 0.6181], ["O", 0.4501, 0.4717, 0.586], ["N", 0.5202, 0.1581, 0.8599], ["Ga", 0.7239, 0.8773, 0.6718], ["N", 0.043, 0.2082, 0.9444], ["N", 0.5009, 0.8538, 0.8131], ["Hf", 0.5814, 0.4158, 0.6243], ["Hf", 0.254, 0.0391, 0.7283], ["Ga", 0.6417, 0.2392, 0.5388], ["O", 0.9732, 0.9334, 0.5723], ["O", 0.3159, 0.6239, 0.6398], ["Ga", 0.935, 0.3594, 0.8155], ["N", 0.5046, 0.4356, 0.6926], ["O", 0.4747, 0.274, 0.633], ["O", 0.3792, 0.8577, 0.0191], ["N", 0.5528, 0.9235, 0.9015], ["Hf", 0.9861, 0.8734, 0.8609], ["Ga", 0.5005, 0.7703, 0.506], ["O", 0.8639, 0.0265, 0.7414], ["O", 0.1952, 0.0177, 0.5351], ["Ga", 0.8495, 0.6157, 0.6922]]}, "definitions": "The barrier for holes is the channel's valence edge less the insulator's, and that for electrons is the insulator's conduction edge less the channel's. By our own rule, the glass's valence edge passes over one filled level for every 20 anions, which in oxides usually puts it 0.2 to 0.7 eV under the highest, and with nitrogen can put it further. Its conduction edge passes over up to as many empty levels that are spread over fewer than ten atoms.", "run_times": ["r²SCAN and HSE06 on the channel's crystal in our DFT code (8 atoms): 227 s on 16 vCPUs (AMD EPYC).", "melt, quench and vibrations of the glass with PET-MAD, 6 runs (111 atoms): 2,566 to 2,817 s each on 4 vCPUs (AMD EPYC).", "r²SCAN relaxation of the glass in our DFT code, 6 runs (111 atoms): 269 to 563 s each on 16 vCPUs (Intel Xeon).", "levels of the glass in our DFT code, once with HSE06 and twice with dielectric-dependent PBE0, 6 runs (111 atoms): 562 to 1,971 s each on 16 vCPUs (AMD EPYC, Intel Xeon).", "melt and quench of the insulator on the channel with PET-MAD, 10 runs (234 atoms): 427 to 1,447 s each on 16 vCPUs (AMD EPYC, Intel Xeon).", "r²SCAN relaxation of the stack in our DFT code, 10 runs (234 atoms): 236 to 748 s each on 16 vCPUs (AMD EPYC, Intel Xeon)."]}